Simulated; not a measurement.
{"material": "P6₃/mmc Ti(10-10) on P-6m2 MoC(10-10)", "family": "joints between two conductors", "design": {"substrate": "MoC", "film": "Ti", "fit": 1}, "method": "One abrupt interface between two stoichiometric slabs in vacuum, at 0 K, with the film strained to the substrate. Indices are on the axes of each space group's standard setting. Each crystal was relaxed beforehand in r²SCAN+rVV10 in VASP. The learned potential PET-MAD ranked its faces and endings, and with D3 chose the arrangement, and but for magnetic metals and some other magnets set the film's thinning and inner displacements and each slab's far face, which DFT holds as they are. r²SCAN+rVV10 in our DFT code (PAW, 480 eV, dipole correction) relaxed up to 6 Å on each side of the interface, and the same atoms of each slab alone, for up to three pairs of endings. The values are those of the pair with the highest work of separation less the cost of its two cuts, which is the potential's less what the bare slabs gain in DFT.", "check_against_measurements": {"summary": "The works were compared with published values for 30 pairs. The 6 pairs of solid elements, whose values rest on estimated surface energies, were 0.27 J/m² off (root mean square), but the 24 of a metal on a carbide, nitride or boride, mostly measured as liquid drops and then raised by 28% (the median by which the solid metals' calculated surface energies exceed their liquids' measured surface tensions), were 1.3 J/m² too high on average, and their differences hardly beat predicting none (1.15 against 1.26 J/m²). The work functions of 41 faces, nearly all of elements, were 0.31 eV off, and 0.11 eV too low on average. Works between other compounds, and the distance, are unchecked. About a fifth of the library was added after this comparison: most of its magnets, ordered alloys and semimetals, every crystal of over 24 atoms, and those with Pr, Nd or a noble gas.", "properties": {"work of separation": {"bar": "missed, with an error in a change of 1.18 J/m², against a bar of 0.45 and 1.44 for predicting no change", "least_change_taken_as_resolved": "1.45 J/m²"}, "contact potential": {"bar": "missed, with an error in a change of 0.41 eV, against a bar of 0.30 and 0.82 for predicting no change", "least_change_taken_as_resolved": "0.45 eV"}}}, "warnings": ["Nothing tests whether the two crystals would react, or whether this interface could be grown. Other faces, endings or oxygen contents can give very different values."], "substrate": {"formula": "MoC", "space_group": "P-6m2", "lattice_lengths_A": [2.909, 2.909, 2.82], "face": "(10-10)", "cells_in_the_ending": 1, "outer_planes_before_relaxing": "C, Mo at 0.8 Å, C at 2.5 Å", "bare_work_function_eV": 5.35}, "film": {"formula": "Ti", "space_group": "P6_3/mmc", "lattice_lengths_A": [2.93, 2.93, 4.638], "face": "(10-10)", "cells_in_the_ending": 1, "outer_planes_before_relaxing": "Ti, Ti at 0.8 Å, Ti at 2.5 Å", "note": "The lattice lengths are the unstrained crystal's, and the bare levels the strained film's.", "bare_work_function_eV": 3.98}, "fit": "3 cells of Ti(10-10) on 5 of MoC(10-10), with [1-210] along [1-210], in 41.0 Å² and 80 atoms; the film is strained by +1.3% and −0.7% in the plane and +0.1% along its normal", "values": {"work_of_separation_J_per_m2": 6.09, "shortest_distance_across_A": 1.98, "contact_potential_eV": -1.38}, "standard_errors": {}, "definitions": {"work_of_separation_J_per_m2": "The energy to part the interface into two relaxed slabs, with the film still strained.", "shortest_distance_across_A": "The shortest distance between an atom of the substrate and one of the film.", "contact_potential_eV": "The film's work function less the substrate's, on the bare faces that join."}, "search": ["the learned potential PET-MAD, with D3's dispersion, relaxed 32 placings, and has a work of separation of 6.44 J/m² for this one", "MoC ends, before relaxing and in one cell of its face, in C, Mo at 0.8 Å, C at 2.5 Å", "Ti ends, before relaxing and in one cell of its face, in Ti, Ti at 0.8 Å, Ti at 2.5 Å"], "other_endings": [], "bonding": "shortest distance across 1.98 Å (Ti–C, the film's atom first); contacts within 1.17 times their covalent radii and 0.7 Å of both atoms' shortest: Ti–C 31.7 per nm² at 1.98–2.48 Å, Ti–Mo 7.3 per nm² at 2.43–2.73 Å", "structure": {"cell_A": [[0.0, 2.909, 0.0], [-14.098, 0.0, 0.0], [0.0, 0.0, 35.84]], "symbols": "Mo C Mo C Mo C Mo C Mo C Mo C Mo C Mo C Mo C Mo C Mo C Mo C Mo C Mo C Mo C Mo C Mo C Mo C Mo C Mo C Mo C Mo C Mo C Mo C Mo C Ti Ti Ti Ti Ti Ti Ti Ti Ti Ti Ti Ti Ti Ti Ti Ti Ti Ti Ti Ti Ti Ti Ti Ti Ti Ti Ti Ti Ti Ti", "substrate_atoms": 50, "positions_from_the_learned_potential_A": [[-11.28, 2.9, 6.51], [-9.87, 1.45, 7.21], [-11.28, 1.45, 8.94], [-9.87, 0.0, 9.78], [-11.28, 2.91, 11.46], [-9.87, 1.45, 12.3], [-11.28, 1.45, 13.91], [-9.82, 0.0, 14.75], [-11.28, 0.0, 16.28], [-9.99, 1.46, 17.37], [-8.46, 2.9, 6.51], [-7.05, 1.45, 7.21], [-8.46, 1.45, 8.94], [-7.05, 0.0, 9.78], [-8.46, 2.91, 11.46], [-7.05, 1.45, 12.3], [-8.44, 1.45, 14.0], [-7.07, 2.91, 14.87], [-8.5, 2.91, 16.61], [-7.12, 1.45, 17.5], [-5.64, 2.9, 6.51], [-4.23, 1.45, 7.21], [-5.64, 1.45, 8.94], [-4.23, 0.0, 9.78], [-5.64, 2.91, 11.46], [-4.23, 1.45, 12.3], [-5.65, 1.45, 13.98], [-4.23, 2.91, 14.77], [-5.63, 2.91, 16.48], [-4.23, 1.45, 17.06], [-2.82, 2.9, 6.51], [-1.41, 1.45, 7.21], [-2.82, 1.45, 8.94], [-1.41, 0.0, 9.78], [-2.82, 2.91, 11.46], [-1.41, 1.45, 12.3], [-2.81, 1.45, 13.98], [-1.39, 2.91, 14.87], [-2.82, 2.91, 16.48], [-1.33, 1.45, 17.5], [-0.0, 2.9, 6.51], [-12.69, 1.45, 7.21], [-0.0, 1.45, 8.94], [-12.69, 0.0, 9.78], [0.0, 2.91, 11.46], [-12.69, 1.45, 12.3], [-0.01, 1.45, 14.0], [-12.73, 2.91, 14.75], [-14.05, 0.0, 16.6], [-12.57, 1.46, 17.36], [-4.37, 1.44, 29.33], [-6.71, 2.89, 28.52], [-4.36, 2.91, 26.95], [-6.71, 1.45, 26.12], [-4.35, 1.45, 24.44], [-6.71, 2.9, 23.58], [-4.37, 0.01, 21.8], [-6.71, 1.45, 21.26], [-4.24, 1.44, 19.07], [-6.67, 2.9, 19.03], [-13.76, 1.44, 29.33], [-2.01, 2.89, 28.52], [-13.76, 2.91, 26.95], [-2.01, 1.45, 26.12], [-13.75, 1.45, 24.44], [-2.01, 2.9, 23.58], [-13.76, 2.91, 21.8], [-2.05, 1.46, 21.25], [-13.68, 1.45, 19.21], [-1.8, 2.91, 19.03], [-9.07, 1.44, 29.33], [-11.41, 2.89, 28.52], [-9.06, 2.91, 26.95], [-11.41, 1.45, 26.12], [-9.05, 1.45, 24.44], [-11.4, 2.9, 23.58], [-9.06, 2.91, 21.83], [-11.39, 1.45, 21.12], [-8.89, 1.45, 19.22], [-11.29, 2.9, 18.73]], "relaxed_positions_A": [[-11.28, 2.9, 6.51], [-9.87, 1.45, 7.21], [-11.28, 1.45, 8.94], [-9.87, 0.0, 9.78], [-11.28, 2.91, 11.46], [-9.87, 1.45, 12.3], [-11.28, 1.45, 13.92], [-9.84, 0.0, 14.76], [-11.28, 0.0, 16.31], [-10.0, 1.46, 17.4], [-8.46, 2.9, 6.51], [-7.05, 1.45, 7.21], [-8.46, 1.45, 8.94], [-7.05, 0.0, 9.78], [-8.46, 2.91, 11.46], [-7.05, 1.45, 12.3], [-8.45, 1.45, 13.99], [-7.06, 2.91, 14.86], [-8.51, 2.91, 16.59], [-7.15, 1.46, 17.47], [-5.64, 2.9, 6.51], [-4.23, 1.45, 7.21], [-5.64, 1.45, 8.94], [-4.23, 0.0, 9.78], [-5.64, 2.91, 11.46], [-4.23, 1.45, 12.3], [-5.65, 1.45, 13.98], [-4.23, 2.91, 14.77], [-5.63, 2.91, 16.47], [-4.23, 1.45, 17.07], [-2.82, 2.9, 6.51], [-1.41, 1.45, 7.21], [-2.82, 1.45, 8.94], [-1.41, 0.0, 9.78], [-2.82, 2.91, 11.46], [-1.41, 1.45, 12.3], [-2.81, 1.45, 13.98], [-1.4, 2.91, 14.86], [-2.83, 2.91, 16.47], [-1.31, 1.46, 17.47], [-0.0, 2.9, 6.51], [-12.69, 1.45, 7.21], [-0.0, 1.45, 8.94], [-12.69, 0.0, 9.78], [0.0, 2.91, 11.46], [-12.69, 1.45, 12.3], [-0.01, 1.45, 13.99], [-12.71, 2.91, 14.76], [-14.05, 0.0, 16.58], [-12.57, 1.46, 17.39], [-4.33, 1.45, 29.37], [-6.68, 2.89, 28.56], [-4.33, 2.91, 27.0], [-6.68, 1.45, 26.16], [-4.32, 1.46, 24.49], [-6.67, 2.91, 23.63], [-4.33, 0.01, 21.85], [-6.69, 1.46, 21.28], [-4.22, 1.45, 19.06], [-6.69, 2.91, 18.99], [-13.73, 1.45, 29.37], [-1.98, 2.89, 28.56], [-13.73, 2.91, 27.0], [-1.98, 1.45, 26.16], [-13.72, 1.46, 24.49], [-1.97, 2.91, 23.63], [-13.72, 2.91, 21.85], [-2.01, 1.46, 21.27], [-13.69, 1.46, 19.21], [-1.79, 2.91, 18.99], [-9.03, 1.45, 29.37], [-11.38, 2.89, 28.56], [-9.03, 2.91, 27.0], [-11.38, 1.45, 26.16], [-9.02, 1.46, 24.49], [-11.37, 2.91, 23.63], [-9.03, 2.91, 21.86], [-11.38, 1.46, 21.17], [-8.9, 1.46, 19.22], [-11.3, 2.91, 18.75]], "largest_force_eV_per_A": 0.045}, "run_times": ["structure search with the learned potential PET-MAD and D3 (80 atoms): 138 s on 16 vCPUs (AMD EPYC).", "r²SCAN+rVV10 relaxation of a slab in our DFT code, 3 runs (30 to 80 atoms): 50 to 255 s each on 16 vCPUs (Intel Xeon).", "r²SCAN+rVV10 single point of a slab in our DFT code, 3 runs (30 to 80 atoms): 20 to 128 s each on 16 vCPUs (AMD EPYC, Intel Xeon)."]}